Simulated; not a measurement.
{"material": "amorphous Cu₅₈Si₂₈P₁₄", "family": "amorphous metals", "design": {"base": "Cu", "second": "P", "second_percent": 14, "third": "Si", "third_percent": 28, "fourth": null, "fourth_percent": 0}, "nominal_atomic_percent": {"Cu": 58.0, "P": 14.0, "Si": 28.0}, "method": "One cell of this glass, which learned potentials quenched from the melt and DFT then relaxed. One cell's values scatter about the glass's. So fast a quench leaves more disorder than a real glass has, and the composition may really crystallise or unmix. VASP then calculated the cells in r²SCAN at one k-point, without spin. A cell counts as relaxed if no force is over 0.15 eV/Å. A learned potential proposes how the ions follow a strain, and directions in which it slides are pinned. That can leave one cell's modulus a fifth too high. The moduli are Voigt's averages, an upper bound. Neighbours are counted within the mean of their solid-angle shells (but within 0.4 Å of the sum of their covalent radii for a pair of B or P with B, Si, P or Ge), and their means are over the atoms. The mean bond length is over all those pairs. The check against measurements used each kind of bond's median instead, and not this mean. The formation energy is from the elements' crystals and molecules, whose runs had their own cutoff and k-meshes, with no correction.", "check_against_measurements": {"summary": "Against measurements on amorphous metals, this method's mean error, and its root-mean-square error in a change, were: density 3% high and 9% (31 cases); Young's modulus 9% low and 17% (58 cases, and 2 with no value). Over amorphous materials of all sorts, they were 1% high and 2% for 50 bond lengths, and 1% high and 13% for 53 coordination numbers. No formation energy or thermal conductivity was compared. Magnetisations were compared almost only for alloys rich in Fe, Co and Ni. The spins start parallel, so a dilute alloy can keep a moment here and really be no ferromagnet, as Co₄₅Y₅₅ did, with 0.12 T.", "properties": {"density": {"bar": "missed, with an error in a change of 9%, against a bar of 5.5% and 80% for predicting no change", "least_change_taken_as_resolved": "10%"}, "Young's modulus": {"bar": "missed, with an error in a change of 17% (20% among films), against a bar of 11% and 81% for predicting no change", "least_change_taken_as_resolved": "22%"}}}, "atoms_in_the_cell": {"Cu": 58, "P": 14, "Si": 28}, "density_g_per_cm3": 5.945, "mean_coordination": 9.72, "mean_bond_length_angstrom": 2.585, "formation_energy_ev_per_atom": 0.083, "failures": ["It gave no elastic constants. They came out unstable, which this method's noise can cause."], "structure_from_the_learned_potential": {"cubic_cell_side_angstrom": 11.097, "positions_angstrom": {"Cu": [[8.867, 3.898, 7.594], [2.145, 9.556, 8.001], [9.056, 1.611, 8.856], [4.143, 1.839, 3.788], [10.764, 5.523, 0.344], [4.002, 1.091, 10.539], [6.228, 10.536, 6.796], [9.856, 5.795, 9.11], [4.394, 4.221, 3.218], [2.79, 1.884, 5.956], [9.581, 4.596, 3.402], [10.248, 9.371, 6.373], [9.54, 3.171, 5.408], [7.488, 8.453, 6.802], [2.756, 8.994, 1.005], [0.088, 4.958, 7.109], [0.74, 7.179, 8.2], [8.876, 6.806, 3.613], [6.278, 3.769, 7.194], [10.775, 10.546, 4.226], [2.142, 7.376, 2.825], [6.126, 5.769, 9.929], [4.959, 10.181, 1.316], [9.683, 3.572, 10.337], [5.158, 1.592, 6.432], [0.625, 1.883, 4.879], [0.027, 10.945, 8.289], [0.491, 2.101, 9.484], [7.168, 7.497, 0.628], [10.924, 10.295, 0.718], [1.953, 4.687, 2.299], [0.588, 0.94, 2.375], [1.906, 3.541, 7.811], [7.701, 1.724, 6.623], [2.651, 3.247, 10.081], [6.381, 2.968, 4.647], [2.519, 7.827, 9.824], [9.48, 8.271, 8.475], [9.882, 0.741, 6.206], [2.356, 1.034, 8.178], [1.78, 10.869, 10.253], [3.108, 0.588, 1.831], [2.27, 0.029, 4.148], [4.046, 6.527, 4.241], [3.633, 10.517, 6.153], [6.231, 1.742, 8.835], [5.286, 8.662, 5.109], [11.094, 8.093, 3.894], [4.54, 7.298, 0.352], [8.228, 1.421, 3.794], [8.096, 10.308, 5.122], [5.74, 6.181, 2.269], [3.529, 5.491, 9.731], [6.871, 8.21, 3.2], [5.137, 3.468, 10.306], [0.415, 7.863, 0.847], [9.401, 10.372, 9.917], [7.728, 6.055, 7.667]], "P": [[0.068, 6.115, 2.577], [2.344, 3.326, 4.126], [3.272, 8.251, 6.3], [9.02, 9.117, 3.416], [8.147, 1.438, 1.508], [5.621, 5.043, 5.17], [6.075, 8.749, 10.127], [10.786, 7.2, 6.154], [6.129, 7.553, 8.339], [7.707, 5.025, 2.096], [10.204, 2.424, 3.338], [1.185, 9.76, 2.564], [6.254, 0.601, 4.675], [7.042, 10.842, 0.83]], "Si": [[4.505, 8.212, 2.666], [4.159, 4.95, 7.034], [4.563, 0.037, 8.34], [8.222, 5.369, 11.027], [11.062, 3.318, 1.329], [3.973, 7.06, 8.059], [1.637, 1.788, 0.462], [3.969, 9.692, 10.166], [4.49, 10.531, 3.659], [9.986, 1.307, 0.068], [4.188, 4.903, 0.924], [6.729, 2.999, 2.305], [4.133, 2.753, 8.179], [1.128, 11.01, 6.213], [4.614, 2.471, 1.365], [2.124, 6.199, 0.478], [8.536, 10.475, 7.645], [10.926, 2.511, 7.278], [0.388, 8.97, 9.738], [9.424, 7.587, 10.724], [7.411, 3.753, 9.412], [9.159, 5.533, 5.733], [7.052, 10.822, 9.607], [1.061, 5.092, 9.51], [2.164, 4.777, 5.801], [8.699, 9.32, 1.189], [7.07, 6.814, 5.19], [1.796, 7.005, 5.124]]}}, "structure_relaxed_by_dft": {"cubic_cell_side_angstrom": 11.107, "positions_angstrom": {"Cu": [[8.769, 3.855, 7.567], [2.051, 9.602, 7.904], [8.999, 1.705, 8.81], [3.914, 1.814, 3.796], [10.792, 5.518, 0.42], [3.994, 1.009, 10.532], [6.166, 10.459, 6.652], [9.768, 5.661, 9.14], [4.248, 4.182, 3.086], [2.71, 1.926, 6.026], [9.539, 4.717, 3.555], [10.679, 9.44, 7.085], [9.819, 3.129, 5.561], [7.187, 8.298, 6.789], [2.864, 8.961, 1.064], [0.083, 4.661, 7.29], [0.537, 7.141, 8.103], [9.164, 7.04, 4.008], [6.295, 3.774, 7.054], [10.752, 10.612, 4.443], [2.156, 7.274, 2.78], [5.993, 5.717, 10.342], [5.004, 10.217, 1.303], [9.492, 3.579, 10.561], [5.132, 1.554, 6.429], [0.645, 1.834, 4.716], [0.268, 0.292, 8.683], [0.443, 2.743, 9.445], [7.232, 7.527, 0.726], [10.921, 10.416, 0.46], [1.703, 4.737, 2.3], [0.542, 1.05, 2.24], [2.191, 3.731, 7.955], [7.706, 1.766, 6.456], [2.756, 3.266, 10.316], [6.179, 2.88, 4.526], [2.443, 7.863, 9.763], [9.189, 8.083, 8.577], [9.868, 0.681, 6.582], [2.557, 1.187, 8.383], [2.021, 10.498, 10.283], [3.016, 0.52, 1.764], [2.204, 11.053, 4.124], [3.984, 6.453, 4.19], [3.621, 10.584, 6.16], [6.386, 1.828, 8.794], [5.256, 8.56, 5.063], [0.115, 8.351, 3.669], [4.538, 7.349, 0.402], [8.176, 1.47, 3.73], [8.199, 10.506, 5.147], [5.725, 6.138, 2.262], [3.434, 5.517, 9.686], [6.984, 8.097, 3.269], [5.232, 3.357, 10.374], [0.419, 7.991, 0.82], [9.377, 10.402, 9.66], [7.765, 6.03, 7.584]], "P": [[11.05, 6.286, 2.59], [2.289, 3.447, 4.149], [3.303, 8.302, 6.308], [9.014, 9.269, 3.421], [8.172, 1.355, 1.439], [5.6, 5.015, 4.984], [6.226, 8.652, 10.136], [10.783, 7.472, 5.927], [6.136, 7.275, 8.517], [7.609, 4.859, 2.258], [10.137, 2.536, 3.342], [1.183, 9.906, 2.327], [6.238, 0.586, 4.634], [7.094, 10.783, 0.738]], "Si": [[4.595, 8.209, 2.693], [4.201, 4.993, 6.958], [4.68, 11.076, 8.383], [8.199, 5.365, 0.156], [11.095, 3.234, 1.283], [3.985, 7.063, 8.031], [1.511, 1.489, 0.094], [4.14, 9.52, 10.13], [4.494, 10.528, 3.663], [9.965, 1.354, 10.972], [4.16, 4.906, 0.824], [6.657, 2.852, 2.13], [4.326, 2.872, 8.201], [1.148, 0.014, 6.294], [4.473, 2.429, 1.361], [2.09, 6.233, 0.481], [8.4, 10.162, 7.512], [0.401, 2.264, 7.158], [0.269, 8.991, 9.56], [9.406, 7.468, 10.816], [7.391, 3.952, 9.412], [9.395, 5.541, 5.889], [7.035, 10.814, 9.494], [1.03, 5.26, 9.519], [2.082, 4.87, 5.87], [8.856, 9.386, 1.179], [7.114, 6.663, 5.194], [1.803, 7.106, 5.118]]}}, "run_times": ["melt and quench on the learned potential PET-MAD-S 1.6, 6 runs (100 atoms): 6,979 to 8,510 s each on 4 vCPUs (AMD EPYC).", "r²SCAN relaxation in VASP, 6 runs (100 atoms): 983 to 3,368 s each on 16 vCPUs (AMD EPYC, Intel Xeon).", "r²SCAN elastic constants in VASP, 5 runs (100 atoms): 1,424 to 2,049 s each on 16 vCPUs (AMD EPYC, Intel Xeon).", "r²SCAN elastic constants in VASP, with no result: 1,378 s on 16 vCPUs (AMD EPYC)."]}